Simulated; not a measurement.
{"subject": "anatase TiO₂ with H on 1.56% of the O sites (9.1×10²⁰ cm⁻³)", "series": ["Dopants on 1.56% of the O sites of anatase TiO₂ (9.1×10²⁰ cm⁻³)", "H on O in anatase TiO₂"], "host": {"name": "anatase TiO₂", "space_group": "I4_1/amd", "conventional_vectors_ang": {"a": [3.778, 0.0, 0.0], "b": [0.0, 3.778, 0.0], "c": [0.0, 0.0, 9.58]}, "about": "Its lattice was relaxed beforehand in our DFT code, with r²SCAN.", "conduction_edge_at": "Γ", "valence_edge_at": "0.86 of the way from Γ to X"}, "cell": {"about": "One neutral dopant in a periodic cell with the undoped lattice, so the dopants form an ordered array, all of them substitutional, with no pairs, clusters or compensating defects. It doesn't show whether so much can be dissolved, or how much of it would be active in a real sample. In particular, one neutral dopant can't form a negative DX centre by taking another's electron.", "formula": "Ti32O63H", "nearest_dopants_apart_ang": 10.7, "vectors_ang": [[-7.555, -7.555, 0.0], [7.555, -7.555, 0.0], [0.0, -7.555, 9.58]]}, "structure": {"method": "r²SCAN in VASP 6.6.1 (our patched build), on a k-mesh of 3×3×3, through Γ, with our own optimiser. PBEsol first relaxed 6 starts with no symmetry in a cell of 96 atoms: the dopant on its site, with its neighbours moved out or in, with a bond broken in either of two ways, and shaken. r²SCAN then relaxed the lowest few there, each with the symmetry that it nearly had, and the best once more with no symmetry and a bond stretched. A form with less symmetry is taken only if it's lower by about 0.03 eV. In r²SCAN, a dopant whose valence differs from the replaced atom's began with a moment, and unless one is given lost it, or was lower without it. A hybrid's own relaxation, which wasn't run, might trap a carrier that this leaves free.", "site": "O site, beside 3 Ti", "point_group": "mm2", "keeps_the_site's_symmetry": true, "dopant's_move_ang": 0.02, "bonds_ang": ["Ti 2.015", "Ti 2.015", "Ti 2.093"], "the_replaced_atom's_bonds_ang": ["Ti 1.932", "Ti 1.932", "Ti 1.988"], "atoms_near_the_dopant_ang": ["H 0.000 0.000 0.000", "Ti 0.000 1.973 0.409", "Ti 0.000 -1.973 0.409", "Ti 0.000 0.000 -2.092", "O 0.000 1.826 -1.525", "O 0.000 -1.826 -1.525", "O 1.875 1.821 0.786", "O 1.875 -1.821 0.786", "O -1.875 1.821 0.786", "O -1.875 -1.821 0.786", "O 0.000 -1.868 2.383", "O 0.000 1.868 2.383", "O 1.895 0.000 -2.411", "O -1.895 0.000 -2.411", "O 1.904 0.000 3.201", "O -1.904 0.000 3.201", "O 0.000 -3.779 0.001", "O 0.000 3.779 0.001", "O -3.801 0.000 -0.018", "O 3.801 0.000 -0.018", "Ti 1.892 -1.884 2.792", "Ti -1.892 1.884 2.792", "Ti -1.892 -1.884 2.792", "Ti 1.892 1.884 2.792", "O 0.000 0.000 -3.995"]}, "lattice_strain": {"method": "r²SCAN in VASP 6.6.1 (our patched build): the doped cell's stress, less the undoped cell's and corrected for the plane waves' cutoff and the forces left on its atoms, over the host's stiffness. This is the strain that would free the cell, to first order, averaged over the dopant's orientations. It includes the free carriers' own effect. The bands below are at the undoped lattice, and the gap's further change is the undoped host's under this strain, in r²SCAN.", "known_error": "Against measured lattices, for 17 dopants in Si, Ge, diamond, GaAs, GaSb and two oxides, the median error in the strain over the dopants' density was 0.25 Å³, or 9%, with every sign right, which passed our check. In those oxides, Nb's in SrTiO₃ was 1% too large, and Sn's in In₂O₃ 37% too small. It has no layered host.", "mean_linear_strain_percent": -0.01, "by_axis_percent": {"across c": 0.126, "along c": -0.283}, "linear_strain_over_the_dopants'_density_ang3": -0.11, "gap's_further_change_eV": -0.016}, "bands": {"method": "Each method is a self-consistent run in VASP 6.6.1 (our patched build) on the structure above, with a Gaussian smearing of 0.08 eV and no spin–orbit coupling. Our own script unfolds its orbitals by projecting them on the host's Bloch states. A doped cell's band edge is where most of the weight of the host's edge state has gone, so the dopant's own states may lie in the gap beyond it. Where the dopant splits degenerate states, an edge or valley is the mean of those that fold onto one k-point of the cell. Changes are from the same cell with no dopant, and an edge's own shift is against the mean potential at the cores of the host's atoms beyond the dopant's neighbours. A share on an atom is that of the weight within all the atoms' spheres. Carriers count as free where over half of their orbital (or 35%, if that gives a whole number of them) lies on the host's few states nearest the edge, or nearly all on its nearest dozen, and the edge itself holds some. Two filled orbitals that share one such state evenly count as one. The plane waves reach 430 eV, with the PAW files H_GW, O_GW and Ti_sv. The undoped host's Fermi surface for that many carriers comes from fine k-meshes of its primitive cell, in the same method, at 0 K, and gives the rigid bands' values. The unfolded band's shift and slope at 4 pairs of k-points then give the values with the dopant, and those with the same carriers in a uniform background in its place. Those points lie away from the array's Bragg planes, on HSE06's surface for the nearest of 0.5, 1, 2 or 3 carriers in the cell. An ordered array also slows an orbital just by mixing in the host's states that it folds nearby, as a random alloy wouldn't. So the slope is divided by that which the same mixture of up to 14 of the nearest would have in the rigid bands. The Fermi level and the edges keep the array's repulsion between those states, except among nearly level ones, whose mean is taken. The optical mass is ne²/ε₀ωp², with ωp unscreened, so a measured plasma edge lies lower by about √ε∞. It has no enhancement by phonons. None of these functionals has the carriers' dynamical screening, which narrows a real doped crystal's gap, and only the hybrid has part of their exchange. The array folds host states near the conduction edge onto each other, and the dopant's self-consistent potential mixes them. The scattering potential is the root-mean-square matrix element between those that first become nearly level, about 0.12 eV from the edge and 0.66 Å⁻¹ apart, times the cell's volume. Where a second band is nearly level at the same wavevector, the mean includes the element with it too, which may be zero by symmetry. In the Born approximation the rate of scattering between them goes as its square. It isn't a mobility, and says nothing of scattering between other states. It's left out where the dopant mixes them strongly with further levels.", "known_error": "The masses missed our check against measured plasma energies: for 10 pairs of host and dopant, HSE06's median error was 32%, and the meta-GGAs' 19 to 34%. In HSE06, Mo in In₂O₃ got no mass, and counts as a miss. P in Ge was within 1%, Sn in In₂O₃ about 10% too light, C in GaAs 45% too heavy, and Nb in SrTiO₃ 65% too light. Two labs' masses for Al in ZnO themselves differ by a factor of 1.8. The rise of the absorption edge, or of the Fermi level over the valence edge, missed our check: for 10 donors in oxides and GaN, HSE06's was always above the measured one, by a median of 0.24 eV, or 82%, and the meta-GGAs' by 0.23 to 0.29 eV. It had the right order in 39 of the 41 pairs of one lab's samples that differ by over 0.05 eV. The gap's narrowing by carriers missed our check: for Si in β-Ga₂O₃ and Zn in GaAs, HSE06 gave only about 12% of that inferred from measurements, and the meta-GGAs about 5%. In our tests on F in ZnO and Al in Si, a cutoff of 620 eV with finer grids moved the meta-GGAs' change of gap, Fermi level and mass by at most 1%. For Al in 54 atoms of Si, a finer k-mesh moved HSE06's by 3%, 1% and under 1%. The array's shape matters. For 147 dopants in two shapes of cell, scaled to one concentration, r²SCAN's change of gap differed by a median of 0.012 eV (28% of it), and for one in ten by over 0.04 eV, or more than its own size. Between two shapes of cell, for 120 donors and acceptors in r²SCAN, the dopant's effect on the Fermi level differed by a median of 0.006 eV (2% of its depth), and for one in ten by over 0.04 eV (9%). Its effect on the mass differed by under 4% of the mass for nine in ten.", "r²SCAN, a meta-GGA": {"k_mesh": "4×4×4, shifted off Γ", "spin": "It was run without spin.", "outcome": "Each dopant gives 1 free electron to the host's conduction band, or 9.1×10²⁰ cm⁻³.", "undoped_gap_eV": 2.548, "gap_change_eV": 0.087, "conduction_edge": {"shift_eV": 0.039, "weight_kept_percent": 99, "on_the_dopant_percent": 0.0}, "valence_edge": {"shift_eV": -0.048, "weight_kept_percent": 95, "on_the_dopant_percent": 0.0}, "free_electrons": {"with_the_dopant": {"fermi_level_above_the_conduction_edge_eV": 0.302, "fermi_level_above_the_valence_edge_eV": 2.937, "optical_mass_in_electron_masses": 0.939, "unscreened_plasma_energy_eV": 1.16}, "undoped_in_a_uniform_background": {"gap_change_eV": 0.042, "fermi_level_above_the_conduction_edge_eV": 0.317, "optical_mass_in_electron_masses": 0.878, "unscreened_plasma_energy_eV": 1.2}, "undoped_with_rigid_bands": {"fermi_level_above_the_conduction_edge_eV": 0.317, "optical_mass_in_electron_masses": 0.876, "optical_mass_by_axis": {"across c": 0.613, "along c": 6.1}, "unscreened_plasma_energy_eV": 1.2, "states_at_the_fermi_level_per_eV_cm3": 5.3e+21}, "rigid_bands'_change_with_spin_orbit_coupling": {"fermi_level's_depth_eV": 0.0, "optical_mass_percent": 0}}, "band_at_the_fermi_surface": {"slope_over_the_undoped_band's": 0.93, "at_each_pair_of_k_points": [0.99, 0.93, 0.92, 0.92], "with_only_the_seven_nearest_put_down_to_the_array": 0.92, "with_the_array's_own_slowing": 0.91, "weight_kept_percent": 96, "on_the_dopant_percent": 0.0, "on_the_replaced_atom_when_undoped_percent": 0.1}, "scattering_potential_for_electrons_eV_ang3": 10.0}, "TASK, a meta-GGA made for band gaps": {"k_mesh": "4×4×4, shifted off Γ", "spin": "It was run without spin.", "outcome": "Each dopant gives 1 free electron to the host's conduction band, or 9.1×10²⁰ cm⁻³.", "undoped_gap_eV": 2.99, "gap_change_eV": 0.099, "conduction_edge": {"shift_eV": 0.047, "weight_kept_percent": 99, "on_the_dopant_percent": 0.0}, "valence_edge": {"shift_eV": -0.052, "weight_kept_percent": 95, "on_the_dopant_percent": 0.1}, "free_electrons": {"with_the_dopant": {"fermi_level_above_the_conduction_edge_eV": 0.289, "fermi_level_above_the_valence_edge_eV": 3.378, "optical_mass_in_electron_masses": 0.968, "unscreened_plasma_energy_eV": 1.14}, "undoped_in_a_uniform_background": {"gap_change_eV": 0.05, "fermi_level_above_the_conduction_edge_eV": 0.303, "optical_mass_in_electron_masses": 0.908, "unscreened_plasma_energy_eV": 1.18}, "undoped_with_rigid_bands": {"fermi_level_above_the_conduction_edge_eV": 0.302, "optical_mass_in_electron_masses": 0.909, "optical_mass_by_axis": {"across c": 0.637, "along c": 6.23}, "unscreened_plasma_energy_eV": 1.18, "states_at_the_fermi_level_per_eV_cm3": 5.5e+21}}, "band_at_the_fermi_surface": {"slope_over_the_undoped_band's": 0.94, "at_each_pair_of_k_points": [0.99, 0.94, 0.93, 0.93], "with_only_the_seven_nearest_put_down_to_the_array": 0.93, "with_the_array's_own_slowing": 0.92, "weight_kept_percent": 96, "on_the_dopant_percent": 0.0, "on_the_replaced_atom_when_undoped_percent": 0.0}, "scattering_potential_for_electrons_eV_ang3": 10.0}, "LAK, a meta-GGA made for gaps and bonding": {"k_mesh": "4×4×4, shifted off Γ", "spin": "It was run without spin.", "outcome": "Each dopant gives 1 free electron to the host's conduction band, or 9.1×10²⁰ cm⁻³.", "undoped_gap_eV": 2.745, "gap_change_eV": 0.083, "conduction_edge": {"shift_eV": 0.034, "weight_kept_percent": 99, "on_the_dopant_percent": 0.0}, "valence_edge": {"shift_eV": -0.049, "weight_kept_percent": 95, "on_the_dopant_percent": 0.0}, "free_electrons": {"with_the_dopant": {"fermi_level_above_the_conduction_edge_eV": 0.293, "fermi_level_above_the_valence_edge_eV": 3.121, "optical_mass_in_electron_masses": 0.971, "unscreened_plasma_energy_eV": 1.14}, "undoped_in_a_uniform_background": {"gap_change_eV": 0.041, "fermi_level_above_the_conduction_edge_eV": 0.308, "optical_mass_in_electron_masses": 0.905, "unscreened_plasma_energy_eV": 1.18}, "undoped_with_rigid_bands": {"fermi_level_above_the_conduction_edge_eV": 0.308, "optical_mass_in_electron_masses": 0.903, "optical_mass_by_axis": {"across c": 0.634, "along c": 6.05}, "unscreened_plasma_energy_eV": 1.18, "states_at_the_fermi_level_per_eV_cm3": 5.4e+21}}, "band_at_the_fermi_surface": {"slope_over_the_undoped_band's": 0.93, "at_each_pair_of_k_points": [0.99, 0.93, 0.91, 0.91], "with_only_the_seven_nearest_put_down_to_the_array": 0.92, "with_the_array's_own_slowing": 0.91, "weight_kept_percent": 96, "on_the_dopant_percent": 0.0, "on_the_replaced_atom_when_undoped_percent": 0.0}, "scattering_potential_for_electrons_eV_ang3": 9.0}, "no_result": {"HSE06": "It wasn't run in this cell."}, "agreement": "The methods agree on the number of free carriers. At the undoped lattice the gap widens in r²SCAN, TASK and LAK. Against the rigid bands', the optical mass changes by no more than 8% in r²SCAN, TASK and LAK."}, "run_times": ["PBEsol relaxation of a doped cell in VASP, 6 runs (96 atoms): 1,292 to 2,614 s each on 8 vCPUs (AMD EPYC, Intel Xeon).", "r²SCAN relaxation of a doped cell in VASP, 2 runs (96 atoms): 1,977 to 7,379 s each on 32 vCPUs (AMD EPYC, Intel Xeon).", "r²SCAN bands of the doped cell in VASP (96 atoms): 2,114 s on 32 vCPUs (AMD EPYC).", "r²SCAN stress of the doped cell in VASP (96 atoms): 2,103 s on 32 vCPUs (Intel Xeon).", "r²SCAN stress of the undoped cell in VASP (96 atoms): 2,787 s on 32 vCPUs (AMD EPYC).", "r²SCAN bands of the undoped cell in VASP (96 atoms): 1,508 s on 32 vCPUs (AMD EPYC).", "r²SCAN bands of the undoped cell with carriers in a uniform background in VASP (96 atoms): 1,446 s on 32 vCPUs (Intel Xeon).", "TASK bands of the doped cell in VASP (96 atoms): 3,578 s on 32 vCPUs (AMD EPYC).", "TASK bands of the undoped cell in VASP (96 atoms): 3,319 s on 32 vCPUs (AMD EPYC).", "TASK bands of the undoped cell with carriers in a uniform background in VASP (96 atoms): 8,910 s on 32 vCPUs (AMD EPYC).", "LAK bands of the doped cell in VASP (96 atoms): 2,264 s on 32 vCPUs (Intel Xeon).", "LAK bands of the undoped cell in VASP (96 atoms): 1,827 s on 32 vCPUs (AMD EPYC).", "LAK bands of the undoped cell with carriers in a uniform background in VASP (96 atoms): 1,691 s on 32 vCPUs (AMD EPYC)."]}